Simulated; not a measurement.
{"formula": "Sr2Ir4InSb3", "space_group": "P-4m2", "property": "electric field gradients and quadrupole couplings", "method": {"name": "r²SCAN", "program": "dft", "known_error": "These runs use's own PAW data, which differ from the ground state's."}, "notes": ["The gradients are for atoms at rest. Vzz is the tensor's principal value of largest size. A coupling is the size of eQVzz/h, for the isotope's tabulated quadrupole moment Q (Stone, IAEA, INDC(NDS)-0833, 2021). A site's number counts its element's sites in the structure's order.", "Spin–orbit coupling is left out, which can move the gradients at and beside Ir, In and Sb. In our tests it moved some heavy elements' by next to nothing, and Bi's in Bi₂Se₃ by over half."], "caution": "Some of these results are doubtful; see the notes after them.", "values": {"sites": {"Sr": {"Vzz_1e21_V_per_m2": 2.6, "asymmetry": 0.25, "isotope": "87Sr", "quadrupole_coupling_size_MHz": 19.2, "highest_NQR_line_MHz": 3.18}, "Ir1": {"Vzz_1e21_V_per_m2": -7.11, "asymmetry": 0.0, "Vzz_axis": "along c", "isotope": "191Ir", "quadrupole_coupling_size_MHz": 140, "highest_NQR_line_MHz": 70.1}, "Ir2": {"Vzz_1e21_V_per_m2": -5.14, "asymmetry": 0.0, "Vzz_axis": "along c", "isotope": "191Ir", "quadrupole_coupling_size_MHz": 102, "highest_NQR_line_MHz": 50.8}, "Ir3": {"Vzz_1e21_V_per_m2": 16.7, "asymmetry": 0.19, "Vzz_axis": "at right angles to c", "isotope": "191Ir", "quadrupole_coupling_size_MHz": 330, "highest_NQR_line_MHz": 166}, "In": {"Vzz_1e21_V_per_m2": -5.5, "asymmetry": 0.0, "isotope": "115In", "quadrupole_coupling_size_MHz": 103, "highest_NQR_line_MHz": 17.1}, "Sb1": {"Vzz_1e21_V_per_m2": -6.93, "asymmetry": 0.0, "isotope": "121Sb", "quadrupole_coupling_size_MHz": 91.0, "highest_NQR_line_MHz": 27.3}, "Sb2": {"Vzz_1e21_V_per_m2": -9.0, "asymmetry": 0.28, "isotope": "121Sb", "quadrupole_coupling_size_MHz": 118, "highest_NQR_line_MHz": 34.9}}}, "structure": {"cell": {"a": 4.455, "c": 11.033}, "sites": [["Sr", "2g", 0, 0.5, 0.2504], ["Ir", "1a", 0, 0, 0], ["Ir", "1b", 0.5, 0.5, 0], ["Ir", "2g", 0, 0.5, 0.6342], ["In", "1c", 0.5, 0.5, 0.5], ["Sb", "1d", 0, 0, 0.5], ["Sb", "2g", 0, 0.5, 0.8677]], "relaxed_in": "r²SCAN", "starting_structure": "a calculated one from the Alexandria database"}, "ground_state": {"method": "r²SCAN", "program": "dft", "energy_above_hull_meV_per_atom": 27, "magnetic_order": "none"}, "notes_on_the_results": {"notes": ["By Löwdin's projections in the DFT code, Ir1's d orbitals hold 8.22 electrons, and dxy + dx²−y² − (dxz + dyz)/2 − dz² is −0.22, with z along the axis of Vzz; Ir2's d orbitals hold 8.21 electrons, and dxy + dx²−y² − (dxz + dyz)/2 − dz² is −0.15, with z along the axis of Vzz; Ir3's d orbitals hold 8.31 electrons, and dxy + dx²−y² − (dxz + dyz)/2 − dz² is −0.01, with z along the axis of Vzz. These counts move charge from anions to cations, so they compare only between sites with like neighbours, and to about 0.03 electron. A positive imbalance makes Vzz more positive, but uneven p orbitals, which aren't counted, often outweigh it.", "The gradient at Ir1, Ir2 and Ir3 is less sure than the known error says.", "At Sr, In, Sb1 and Sb2, a coarser mesh of k-points may change the gradient by up to a quarter, or by 0.04 × 10²¹ V/m² where it is small."]}, "run_times": {"this_property": ["r²SCAN single point with electric field gradients (10 atoms, 1,800 k-points): 2.8 min on 4 vCPUs (Intel Xeon).", "r²SCAN single point with electric field gradients on a coarser k-mesh as a check (10 atoms, 784 k-points): 2.6 min on 4 vCPUs (Intel Xeon).", "r²SCAN single point (10 atoms, 384 k-points): 35 s on 4 vCPUs (AMD EPYC).", "Together these used 24 vCPU-minutes."]}}